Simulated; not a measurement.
{"formula": "Sr2BiTe", "space_group": "Cmcm", "property": "electric field gradients and quadrupole couplings", "method": {"name": "r²SCAN+rVV10", "program": "dft", "known_error": "In our tests on 74 crystals, 83 quadrupole couplings of various elements lay typically 10% from the measured ones, and within 25% four times in five, though small ones can be far off."}, "notes": ["The gradients are for atoms at rest. Vzz is the tensor's principal value of largest size. A coupling is the size of eQVzz/h, for the isotope's tabulated quadrupole moment Q (Stone, IAEA, INDC(NDS)-0833, 2021, and for Bi arXiv:2503.19488). A site's number counts its element's sites in the structure's order. The gradients are calculated with harder PAW data than usual, which can change the gradients at elements other than Bi by about a tenth.", "Spin–orbit coupling is left out, which can move the gradients at and beside Bi and Te. In our tests it moved some heavy elements' by next to nothing, and Bi's in Bi₂Se₃ by over half."], "caution": "Some of these results are doubtful; see the notes after them.", "structure": {"cell": {"a": 4.788, "b": 26.114, "c": 4.701}, "sites": [["Sr", "4c", 0, 0.0626, 0.25], ["Sr", "4c", 0, 0.3148, 0.25], ["Bi", "4c", 0, 0.4502, 0.25], ["Te", "4c", 0, 0.188, 0.25]], "relaxed_in": "r²SCAN+rVV10", "starting_structure": "a calculated one from the Alexandria database"}, "values": {"sites": {"Sr1": {"Vzz_1e21_V_per_m2": 2.37, "asymmetry": 0.85, "isotope": "87Sr", "quadrupole_coupling_size_MHz": 17.5, "highest_NQR_line_MHz": 2.74}, "Sr2": {"Vzz_1e21_V_per_m2": 1.47, "asymmetry": 0.1, "isotope": "87Sr", "quadrupole_coupling_size_MHz": 10.9, "highest_NQR_line_MHz": 1.81}, "Bi": {"Vzz_1e21_V_per_m2": 63.5, "asymmetry": 1.0, "isotope": "209Bi", "quadrupole_coupling_size_MHz": 648, "highest_NQR_line_MHz": 98.8}, "Te": {"Vzz_1e21_V_per_m2": -1.24, "asymmetry": 0.09}}}, "ground_state": {"method": "r²SCAN+rVV10", "program": "dft", "energy_above_hull_meV_per_atom": 102, "magnetic_order": "none"}, "notes_on_the_results": {"notes": ["By Löwdin's projections, Bi's p orbital along the axis of Vzz holds 1.05 electrons, and the two across it 1.30 each on average. These counts move charge from anions to cations, so they compare only between sites with like neighbours, and to about 0.03 electron. In our tests such counts followed large changes of a gradient, but not always those of about 10%.", "At Sr1, Sr2 and Te, a coarser mesh of k-points may change the gradient by up to a quarter, or by 0.04 × 10²¹ V/m² where it is small.", "Where the asymmetry is near 1, Vzz's sign and axis say little.", "The remaining notes are on the crystal's structure and ground state.", "Spin–orbit coupling takes the ground state's density of states at the Fermi level from 0.47 to 0.25 per eV per atom."]}, "run_times": {"this_property": ["r²SCAN+rVV10 single point with electric field gradients, 2 runs (8 atoms, 800 eV cutoff): 42 s (630 k-points) and 52 s (1,456 k-points) on 16 vCPUs.", "r²SCAN+rVV10 single point (8 atoms, 324 k-points): 12 s on 16 vCPUs (AMD EPYC).", "Together these used 28 vCPU-minutes."]}}